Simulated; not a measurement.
{"formula": "Mn4Sb3", "space_group": "C2/m", "property": "relaxed structure and formation energy", "method": {"name": "r²SCAN", "program": "dft", "known_error": "On magnetic metals in our tests, it missed measured formation enthalpies by 0.08 eV per atom and volumes by 2% on average. Its competing phases and elements may have used any of our builds. Put on one zero, their energies agreed within 0.13 meV per atom in nine of ten, but about one magnetic run in fifty ended in another state."}, "notes": ["A learned potential took the relaxation's first steps, and DFT finished it. No distortion of lower symmetry was looked for, except any that an order of spins or orbitals brings, so the crystal may be unstable against one.", "The values with spin–orbit coupling rest on a further run, with no atom moved and the spins started along c. All the others leave it out.", "The hull is built from a list of measured and predicted phases of these elements, in the same method. Most of those were relaxed by a learned potential and then loosely by DFT, which in a few left the potential's cell as it was.", "In our tests the cohesive energies of 22 transition metals missed by 0.4 eV per atom on average, and a compound carries its elements' errors in proportion.", "The states at the Fermi level are averaged over about 0.1 eV.", "A label such as Mn1 counts that element's sites, in the structure's order.", "Our list of phases has no other structure of this formula, so none was compared.", "r²SCAN can give a metal moments that are too large, or that the real one lacks, and can choose the wrong order.", "r²SCAN's large moments on Mn made several metals' volumes over 5% too large in our tests."], "caution": "Some of these results are doubtful; see the notes after them.", "values": {"formation_energy_eV_per_atom": -0.171, "energy_above_hull_meV_per_atom": 36, "cohesive_energy_eV_per_atom": 3.11, "band_gap_eV": 0.0, "states_at_fermi_level_per_eV_per_atom": 0.4, "unenhanced_sommerfeld_coefficient_mJ_per_K2_per_mol_of_atoms": 0.95, "density_g_per_cm3": 6.69, "volume_Å3_per_atom": 20.76, "magnetic_order": "ferrimagnetic", "kind_of_order_is_decided_in_this_method": true, "net_moment_μB_per_formula_unit": 3.81, "formation_energy_with_spin_orbit_eV_per_atom": -0.17, "band_gap_with_spin_orbit_eV": 0.0, "states_at_fermi_level_with_spin_orbit_per_eV_per_atom": 0.4, "dimensions_of_bonding": 3, "is_polar": false, "nearest_neighbours_Å": {"Mn–Sb": 2.74}, "neighbours": {"Mn1": "6 Sb (4 at 2.79 and 2 at 2.84 Å) and 2 Mn at 3.04 Å", "Mn2": "4 Sb (2 at 2.74 and 2 at 2.88 Å) and 8 Mn (4 at 2.93 and 4 at 2.95 Å) [cuboctahedron]", "Mn3": "6 Sb at 2.80 to 2.89 Å and 2 Mn at 2.95 and 3.04 Å", "Mn4": "5 Sb (1 at 2.78, 2 at 2.83 and 2 at 2.86 Å) and 4 Mn (2 at 2.95, 1 at 3.01 and 1 at 3.05 Å)", "Mn5": "5 Sb (1 at 2.77, 2 at 2.79 and 2 at 2.85 Å) and 5 Mn at 2.93 to 3.05 Å", "Sb1": "7 Mn at 2.74 to 2.85 Å", "Sb2": "8 Mn at 2.78 to 2.89 Å", "Sb3": "6 Mn at 2.77 to 2.82 Å [distorted trigonal prism]"}, "shortest_distances_of_other_pairs_Å": {"Sb–Sb": 3.79}, "lowest_mixture_of_other_formulas": [{"formula": "MnSb", "space_group": "P6_3/mmc", "share_of_atoms": 0.571, "formation_energy_eV_per_atom": -0.235, "structure_is_from": "the Materials Project"}, {"formula": "Mn2Sb", "space_group": "P4/nmm", "share_of_atoms": 0.429, "formation_energy_eV_per_atom": -0.169, "structure_is_from": "the Materials Project"}], "energy_above_that_mixture_meV_per_atom": 36}, "structure": {"cell": {"a": 14.023, "b": 4.031, "c": 10.669, "beta": 105.49}, "sites": [["Mn", "2a", 0, 0, 0], ["Mn", "2c", 0, 0, 0.5], ["Mn", "4i", 0.2168, 0, 0.1507], ["Mn", "4i", 0.3574, 0, 0.5401], ["Mn", "4i", 0.4279, 0, 0.297], ["Sb", "4i", 0.0607, 0, 0.276], ["Sb", "4i", 0.2021, 0, 0.6559], ["Sb", "4i", 0.3698, 0, 0.0277]], "relaxed_in": "r²SCAN", "before_relaxation": {"source": "a guess, made by putting other elements into another crystal's structure, and relaxing or resizing it with learned potentials", "space_group": "C2/m", "cell": {"a": 13.803, "b": 4.095, "c": 10.662, "beta": 105.99}, "sites": [["Mn", "2a", 0, 0, 0], ["Mn", "2c", 0, 0, 0.5], ["Mn", "4i", 0.2136, 0, 0.1491], ["Mn", "4i", 0.3631, 0, 0.5414], ["Mn", "4i", 0.4254, 0, 0.3022], ["Sb", "4i", 0.0568, 0, 0.2716], ["Sb", "4i", 0.2051, 0, 0.6564], ["Sb", "4i", 0.3697, 0, 0.0293]]}}, "notes_on_the_results": {"notes": ["The formation energy is relative to antiferromagnetic δ-Mn (lower in r²SCAN than its usual form) and rhombohedral Sb.", "The relaxed crystal is itself among the listed phases, one built by analogy with a form of Mn₄As₃.", "In its magnetic order, a distortion shifts atoms by up to 0.06 Å, which is averaged out in the structure that is given."]}, "run_times": {"relaxation_and_ground_state": ["The learned potential PET-OMat, first guess at the structure, which DFT may not use (14 atoms): 20 s on 4 vCPUs (Intel Xeon).", "r²SCAN single point (14 atoms, 36 k-points, spin-polarised): 32 s on 4 vCPUs (Intel Xeon).", "r²SCAN single point, 68 runs (spin-polarised): from 16 s (14 atoms, 180 k-points, light settings) to 87 s (14 atoms, 400 k-points) on 16 vCPUs (Intel Xeon), summing to 39 min.", "r²SCAN relaxation, 5 runs (spin-polarised): from 55 s (14 atoms, 144 k-points, 3 steps) to 1.9 min (14 atoms, 144 k-points, 5 steps) on 16 vCPUs (Intel Xeon), summing to 6.5 min.", "r²SCAN single point with band energies (14 atoms, 400 k-points, bands at 236 k-points, spin-polarised): 3.2 min on 16 vCPUs (Intel Xeon).", "r²SCAN single point with density of states (14 atoms, 80 k-points, 640-point k-mesh for the density of states, spin-polarised): 63 s on 16 vCPUs (Intel Xeon).", "r²SCAN+SOC single point with density of states (14 atoms, 80 k-points, 640-point k-mesh for the density of states): 2.9 min on 16 vCPUs (AMD EPYC).", "Together these used 14 vCPU-hours."]}}